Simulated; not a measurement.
{"property": "core-level binding energies and their shifts (XPS)", "surface": "bare NiSi(010), in the setting Pnma, whose b is the shortest axis", "species": "AlMe2Cl (chlorodimethylaluminium), after a reaction on the surface. It is split into CH3AlCl (bonded to the surface's Ni and Si) and CH3 (bonded to the surface's Si). Within the adsorbate 1 Al–C bond opened.", "structure_from": "r²SCAN+rVV10 in our DFT code relaxed it, after a search with a learned potential. That search was for the whole adsorbate and met this product on the way, so other products may lie lower, and the barrier to it wasn't calculated. In that functional it lies at -2.53 eV from the clean slab and the free adsorbate.", "series": ["Core levels of the products of the adsorption of the methylaluminium chlorides on bare NiSi(010), in the setting Pnma, whose b is the shortest axis, changing the number of Cl", "Core levels of the products of the adsorption of compounds of Al on bare NiSi(010), in the setting Pnma, whose b is the shortest axis, changing the ligands", "Core levels of the products of the adsorption of AlMe2Cl on bare silicides and aluminides, changing the compound"], "slab": "The slab was cut from the bulk crystal, with 5 atomic layers. The lowest 2 are held at the bulk's places. Here its cell has 40 Ni, 40 Si, Al, 2 C, 6 H and Cl in all, on 1.13 nm², which makes 0.89 of the added species per nm². This five-layer slab takes a (1×2) distortion of up to 0.5 Å, which is calculated and not a measured one, and an adsorbate can change it. The clean face is metastable, as a rearranged form of a slab of 80 atoms lies about 0.1 eV lower in r²SCAN+rVV10.", "definition": "A binding energy is the energy that takes one electron out of that atom's core shell, with the other electrons relaxed and the nuclei held, as in the main line of an X-ray photoelectron spectrum (XPS). It counts from the Fermi level. For a shift from a gas, the clean face's work function is added. A shift is this line less the other, so that a positive one is a higher binding energy. Its initial-state part is the change in the depth of the shell's Kohn–Sham level without a hole, and its final-state part is the rest, which is negative where the hole is better screened. Satellites, multiplets and vibrations are left out.", "method": "Plane-wave PAW DFT in VASP 6.6.1, in r²SCAN, RPBE and PBEsol, all on that one structure, with a cutoff of 450 eV, real-space projectors, Gaussian smearing of 0.15 eV, a shifted 3×3 mesh, and the Coulomb kernel cut off across the vacuum. The PAW files are Ni, Si_GW, Al_GW, C, H and Cl_GW. Each energy is the difference of two self-consistent total energies, with and without the hole (ΔSCF). The hole is spherical and has no spin, and the rest of the core is frozen. The runs have no spin. The electron goes to the Fermi level. Our own classical correction, for a charge and its mirror image with the calculated dipole, takes out the repulsion of the hole's periodic images. Charges are Bader's, from critic2, and count the hole's own. They're only a rough guide to a shift, since a hole makes its atom's basin swell, and the border between two atoms of one element moves easily. So a species' gain of Bader electrons overstates what the hole draws from the slab, most of all where its atom is bonded to the surface. A bond here is a distance within about 0.4 Å of the sum of two covalent radii. For H that is 0.3 Å, so a line's fragment may be named without an H that bridges to the surface.", "scale": "The calculation gives only differences, so each functional is made to match one measured line of each element, which no shift depends on: Al 2p3/2 at 72.7 eV from the Fermi level in aluminium (as given by Preobrajenski et al., 2021); Cl 2p3/2 at 207.39 eV in HCl gas (as given by Beach, 1985); C 1s at 290.84 eV in CH4 gas (as given by Wang and Chong, 2025); Ni 2p3/2 at 852.8 eV from the Fermi level in NiAl (as given by Hsu et al., 1988); Si 2p3/2 at 107.1 eV in SiH4 gas (our estimate from the 107.3 eV that Ozaki et al., 2016 give for Si 2p, which we take for the doublet's centre).", "known_errors": "Our lab check was on faces of metals, clean and with atoms or small molecules. r²SCAN missed 19 measured shifts of the substrate's own top atoms by 0.07 eV on average, or 20% of their mean size (RPBE by 0.06 eV and PBEsol by 0.06 eV), and by 0.1 at most, and had the right sign in 15 of the 15 of 0.2 eV or more. It missed 34 binding energies by 0.20 eV on average, or 0.05% (RPBE by 0.26 eV and PBEsol by 0.27 eV), and by 0.7 at most. In a change of those from one species or surface to another it missed by 0.29 eV, or 23% of the changes' mean size. That met our own marks. It had no case like this one, with such a species on this sort of substrate, so these values' errors may be larger. The scale of Al and Ni is set in a metallic crystal, and carries over to other materials less well. On such scales r²SCAN's binding energies of gases were off from measurements by -0.1 to +0.1 eV for Sn, -1.2 to -0.3 eV for Ti, -1.1 to -0.3 eV for Cr, +0.3 to +0.4 eV for Fe and +0.2 to +0.9 eV for Co (at most 0.3%), and no other element was tested. A distance between such a line and another element's has that error too, and shifts between like compounds should be surer. On the molecules by which we chose the PAW files, r²SCAN's shifts differed on average from those of all-electron PySCF, whose whole core relaxes, by 0.15 eV for Al (6%; 6 molecules; 0.09 eV in the final-state part alone), 0.09 eV for Cl (3%; 7 molecules; 0.03 eV in the final-state part alone), 0.05 eV for C (1%; 10 molecules; 0.03 eV in the final-state part alone), 0.08 eV for Ni (8%; 3 molecules; 0.23 eV in the final-state part alone) and 0.18 eV for Si (7%; 6 molecules; 0.11 eV in the final-state part alone). In tests on Al, Cu or Ru, a line moved by 0.02 eV on average and 0.07 at most with the holes twice as far apart, at the same coverage (6 holes, in PBEsol); by 0.01 eV on average and 0.02 at most with a finer k-mesh (6 holes, in PBEsol); by 0.04 eV on average and 0.14 at most with a cutoff of 600 eV and exact projectors (6 holes, in r²SCAN). At the top of a tall species the holes' distance moved one by 0.11 eV. No thicker slab of a metal was tested. No shift of a surface species from a free molecule was checked against measurements, and such a one also has the error of the face's vacuum level. The lines are for this coverage, and include the field of the species in the other cells. In three PBEsol tests outside metals, a quarter of the coverage moved a line by 0.14 to 0.37 eV, or 14 to 27% of the species' change to the vacuum level. A line also depends on its structure: bonds 0.02 Å shorter moved one molecule's Hf 4f by 0.22 eV.", "substrate": {"about": "Its own lines are of a hole in a supercell of 96 atoms of the bulk crystal, at the slab's calculated lattice. The scales' crystals have lattices of their own, so even a pure metal's line can differ a little from the one that sets its scale.", "binding_energy_eV": {"Ni 2p3/2": {"r²SCAN": 853.74, "RPBE": 853.68, "PBEsol": 853.66}, "Si 2p3/2": {"r²SCAN": 99.57, "RPBE": 99.68, "PBEsol": 99.77}}, "clean_face's_work_function_eV": {"r²SCAN": 4.72, "RPBE": 4.54, "PBEsol": 4.73}, "work_function_with_the_species_in_r²SCAN_eV": 4.63}, "lines": [{"line": "Al 2p3/2", "atom": "Al1", "which_is": "Al in CH3AlCl, bonded to C and Cl, and to Ni and Si of the surface", "atoms_like_it_with_itself": 1, "bond_lengths_ang": {"C": [1.94], "Cl": [2.21], "surface Ni": [2.39], "surface Si": [2.47]}, "height_over_the_clean_face's_outermost_heavy_atom_ang": 2.0, "binding_energy_eV": {"r²SCAN": 72.84, "RPBE": 72.87, "PBEsol": 72.86}, "shifts": [{"from": "free AlMe2Cl's Al bonded to 2 C and Cl", "eV": {"r²SCAN": -2.89, "RPBE": -2.93, "PBEsol": -2.77}, "initial-state_part_in_r²SCAN_eV": 0.37, "final-state_part_in_r²SCAN_eV": -3.26}], "in_r²SCAN": {"bader_charge_without_and_with_the_hole_e": [2.11, 1.24], "species'_gain_of_bader_electrons_with_the_hole": 1.61, "correction_for_the_hole's_images_already_included_eV": -0.01}}, {"line": "Cl 2p3/2", "atom": "Cl2", "which_is": "Cl in CH3AlCl, bonded to Al, and to Ni of the surface", "atoms_like_it_with_itself": 1, "bond_lengths_ang": {"Al": [2.21], "surface Ni": [2.43]}, "height_over_the_clean_face's_outermost_heavy_atom_ang": 2.5, "binding_energy_eV": {"r²SCAN": 198.84, "RPBE": 198.86, "PBEsol": 198.88}, "shifts": [{"from": "free AlMe2Cl's Cl bonded to Al", "eV": {"r²SCAN": -1.8, "RPBE": -1.89, "PBEsol": -1.76}, "initial-state_part_in_r²SCAN_eV": 0.85, "final-state_part_in_r²SCAN_eV": -2.65}], "in_r²SCAN": {"bader_charge_without_and_with_the_hole_e": [-0.78, -0.1], "species'_gain_of_bader_electrons_with_the_hole": 0.49, "correction_for_the_hole's_images_already_included_eV": -0.04}}, {"line": "C 1s", "atom": "C3", "which_is": "C in CH3, bonded to 3 H, and to Si of the surface", "atoms_like_it_with_itself": 1, "bond_lengths_ang": {"H": [1.09, 1.09, 1.09], "surface Si": [1.89]}, "height_over_the_clean_face's_outermost_heavy_atom_ang": 2.0, "binding_energy_eV": {"r²SCAN": 283.51, "RPBE": 283.58, "PBEsol": 283.58}, "shifts": [{"from": "free AlMe2Cl's C bonded to 3 H and Al", "eV": {"r²SCAN": -1.67, "RPBE": -1.77, "PBEsol": -1.68}, "initial-state_part_in_r²SCAN_eV": 0.74, "final-state_part_in_r²SCAN_eV": -2.41}], "in_r²SCAN": {"bader_charge_without_and_with_the_hole_e": [-0.69, -1.41], "species'_gain_of_bader_electrons_with_the_hole": 0.4, "correction_for_the_hole's_images_already_included_eV": -0.03}}, {"line": "C 1s", "atom": "C4", "which_is": "C in CH3AlCl, bonded to 3 H and Al", "atoms_like_it_with_itself": 1, "bond_lengths_ang": {"H": [1.09, 1.09, 1.09], "Al": [1.94]}, "height_over_the_clean_face's_outermost_heavy_atom_ang": 3.6, "binding_energy_eV": {"r²SCAN": 283.36, "RPBE": 283.46, "PBEsol": 283.46}, "shifts": [{"from": "free AlMe2Cl's C bonded to 3 H and Al", "eV": {"r²SCAN": -1.83, "RPBE": -1.89, "PBEsol": -1.8}, "initial-state_part_in_r²SCAN_eV": 0.11, "final-state_part_in_r²SCAN_eV": -1.94}], "in_r²SCAN": {"bader_charge_without_and_with_the_hole_e": [-0.77, -1.36], "species'_gain_of_bader_electrons_with_the_hole": 0.51, "correction_for_the_hole's_images_already_included_eV": -0.17}}, {"line": "Ni 2p3/2", "atom": "Ni5", "which_is": "surface Ni bonded to 4 Si, and to Cl of the species", "atoms_like_it_with_itself": 1, "bond_lengths_ang": {"Si": [2.25, 2.27, 2.34, 2.37], "species Cl": [2.43]}, "height_over_the_clean_face's_outermost_heavy_atom_ang": 0.2, "binding_energy_eV": {"r²SCAN": 852.8, "RPBE": 852.77, "PBEsol": 852.78}, "shifts": [{"from": "the substrate's own line", "eV": {"r²SCAN": -0.94, "RPBE": -0.91, "PBEsol": -0.89}, "initial-state_part_in_r²SCAN_eV": -0.88, "final-state_part_in_r²SCAN_eV": -0.06}], "in_r²SCAN": {"bader_charge_without_and_with_the_hole_e": [-0.3, 0.06], "correction_for_the_hole's_images_already_included_eV": 0.0}}, {"line": "Si 2p3/2", "atom": "Si6", "which_is": "surface Si bonded to 4 Ni and Si, and to C of the species", "atoms_like_it_with_itself": 1, "bond_lengths_ang": {"Ni": [2.28, 2.4, 2.45, 2.47], "Si": [2.49], "species C": [1.89]}, "height_over_the_clean_face's_outermost_heavy_atom_ang": 0.2, "binding_energy_eV": {"r²SCAN": 99.23, "RPBE": 99.32, "PBEsol": 99.44}, "shifts": [{"from": "the substrate's own line", "eV": {"r²SCAN": -0.33, "RPBE": -0.35, "PBEsol": -0.33}, "initial-state_part_in_r²SCAN_eV": -0.44, "final-state_part_in_r²SCAN_eV": 0.11}], "in_r²SCAN": {"bader_charge_without_and_with_the_hole_e": [0.96, 0.03], "correction_for_the_hole's_images_already_included_eV": 0.0}}, {"line": "Ni 2p3/2", "atom": "Ni7", "which_is": "surface Ni bonded to 5 Si, and to Al of the species", "atoms_like_it_with_itself": 1, "bond_lengths_ang": {"Si": [2.27, 2.3, 2.35, 2.52, 2.53], "species Al": [2.39]}, "height_over_the_clean_face's_outermost_heavy_atom_ang": -0.1, "binding_energy_eV": {"r²SCAN": 853.3, "RPBE": 853.25, "PBEsol": 853.24}, "shifts": [{"from": "the substrate's own line", "eV": {"r²SCAN": -0.44, "RPBE": -0.43, "PBEsol": -0.43}, "initial-state_part_in_r²SCAN_eV": -0.48, "final-state_part_in_r²SCAN_eV": 0.04}], "in_r²SCAN": {"bader_charge_without_and_with_the_hole_e": [-0.7, -0.3], "correction_for_the_hole's_images_already_included_eV": 0.0}}, {"line": "Si 2p3/2", "atom": "Si8", "which_is": "surface Si bonded to 4 Ni and Si, and to Al of the species", "atoms_like_it_with_itself": 1, "bond_lengths_ang": {"Ni": [2.27, 2.38, 2.41, 2.52], "Si": [2.52], "species Al": [2.47]}, "height_over_the_clean_face's_outermost_heavy_atom_ang": 0.1, "binding_energy_eV": {"r²SCAN": 98.82, "RPBE": 98.95, "PBEsol": 99.1}, "shifts": [{"from": "the substrate's own line", "eV": {"r²SCAN": -0.75, "RPBE": -0.73, "PBEsol": -0.67}, "initial-state_part_in_r²SCAN_eV": -0.61, "final-state_part_in_r²SCAN_eV": -0.14}], "in_r²SCAN": {"bader_charge_without_and_with_the_hole_e": [-0.19, -0.83], "correction_for_the_hole's_images_already_included_eV": 0.0}}], "agreement_of_the_functionals": {"shifts_whose_sign_they_agree_on": 8, "shifts_whose_sign_they_disagree_on": 0, "their_mean_span": "0.08 eV, or 6% of the shifts' mean size"}, "clean_face's_top_atoms'_binding_energies_in_r²SCAN_eV": ["Si bonded to 4 Ni and Si, 0.0 Å deep: 98.99", "Ni bonded to 4 Si, 0.0 Å deep: 852.90", "Si bonded to 5 Ni, 0.0 Å deep: 99.49", "Ni bonded to 5 Si, 0.1 Å deep: 852.82", "Ni bonded to 6 Si, 1.4 Å deep: 853.49", "Si bonded to 6 Ni and Si, 1.7 Å deep: 99.35", "Ni bonded to 6 Si, 2.0 Å deep: 853.55"], "structure": {"about": "In Å, with z along the outward normal. The atoms with lines are numbered, and the rest of the species and the slab's nearest atoms follow.", "cell_ang": [[10.179, 0.0, 0.0], [0.0, 11.095, 0.0], [0.0, 0.0, 21.0]], "atoms": ["Al1 0.00 0.00 0.00", "Cl2 2.10 0.51 0.44", "C3 -3.11 3.32 -0.08", "C4 -0.96 -0.64 1.56", "Ni5 2.48 -0.25 -1.85", "Si6 -3.42 3.89 -1.85", "Ni7 0.02 -1.04 -2.15", "Si8 -0.87 1.31 -1.90", "H -2.04 3.35 0.16", "H -3.64 3.98 0.61", "H -3.47 2.30 0.06", "H -1.99 -0.92 1.31", "H -1.00 0.12 2.35", "H -0.47 -1.52 1.98", "Si 3.43 -1.15 -3.67", "Si -1.59 -1.15 -3.76", "Ni -2.53 -0.24 -2.02", "Si 4.20 1.19 -2.16", "Ni -5.11 5.41 -2.08", "Si 1.78 -2.51 -2.09", "Si 1.02 0.66 -3.44", "Ni 0.08 2.89 -3.40", "Ni -4.99 2.90 -3.38", "Ni -2.44 2.30 -3.43", "Ni -2.56 6.19 -2.16", "Si -1.59 4.49 -3.42", "Ni 0.11 -2.63 -4.08", "Si -0.76 -3.45 -2.10", "Ni 5.12 -0.94 -2.17", "Ni 2.62 2.33 -3.43", "Ni 0.01 -0.40 -5.28", "Si -4.13 6.40 -3.75", "Si -0.83 1.78 -5.23", "Si -3.39 3.41 -5.22", "Ni 2.56 0.27 -5.27", "Si -3.99 0.67 -3.46"]}, "run_times": ["the ground state of a slab in VASP, in PBEsol and then RPBE and then r²SCAN (90 atoms): 1,183 s on 16 vCPUs (Intel Xeon).", "a core hole of a slab in VASP, in PBEsol and then RPBE and then r²SCAN, 8 runs (90 atoms): 1,095 to 1,984 s each on 16 vCPUs (AMD EPYC, Intel Xeon)."]}